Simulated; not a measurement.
{"formula": "Li3GdP2", "space_group": "P-3m1", "property": "lattice thermal conductivity", "of": {"temperature_K": 300}, "method": {"name": "the phonons' Boltzmann equation with three-phonon, four-phonon and isotope scattering but none by spins, and wave-like tunnelling between branches, on forces from r²SCAN", "program": "The DFT code, phono3py 4.13 and FourPhonon 1.3, with our own scripts for the force constants", "known_error": "In our test of r²SCAN near 300 K on 44 crystals that are bonded in three dimensions, it lay typically 13% above single crystals' measured values and 50% above polycrystals', and one in ten was off by a factor of 2. None of those was a metal or a magnet, or held hydrogen."}, "notes": ["The crystal is taken as perfectly ordered, and any mixing of its elements on one kind of site, as in a solid solution, would usually lower the conductivity, and greatly if their masses differ widely.", "The conductivity is a mean over directions, for the perfect lattice as it is at 0 K, whether or not that survives to this temperature.", "The force constants were fitted to the forces in 62 randomly displaced supercells, with Born charges found by perturbation theory with PBEsol, on the crystal as relaxed in that.", "The forces are those of the antiferromagnetic state that was calculated, at 0 K. Heat that the spins carry is left out, and so is their scattering of phonons. That scattering would lower the lattice's part, above all where the spins are disordered. In our test at 300 K, MnF₂, MnO and MnTe, and NiO and Fe₂O₃ with a U, came out at 0.7 to 1.4 times their measured conductivities, but Cr₂O₃ at 3.4 times.", "The strongest bonds set the cubic forces' share, which says little of a loosely held atom.", "The carriers' medians are weighted by the heat that each mode carries, and that of the free path needn't be the product of the other two. These medians follow whichever modes still carry the heat, so more scattering can raise them.", "Branches are counted from the lowest at each wavevector.", "The phonons' mesh has 2,025 wavevectors, and a listed mode's share of the heat is that of all its equivalent wavevectors together. The modes nearest Γ also stand for the longer waves that the mesh misses, so their shares, and those of the lowest frequencies, depend on the mesh.", "Tunnelling between branches is in the conductivity, and is left out of the shares of the heat and of the medians.", "An element's sites are numbered in the order in which the structure lists them.", "The heat capacity and the diffusivity too are the vibrations' alone.", "Wavevectors q are in the reciprocal axes of the conventional cell.", "The remaining notes are on the crystal's structure and ground state.", "r²SCAN can choose the wrong magnetic order, or give one to a crystal that really has none."], "caution": "The crystal's structure or ground state is in some doubt; see the notes after the results.", "structure": {"cell": {"a": 4.127, "c": 6.664}, "sites": [["Li", "1a", 0, 0, 0], ["Li", "2d", "1/3", "2/3", 0.1445], ["Gd", "1b", 0, 0, 0.5], ["P", "2d", "1/3", "2/3", 0.7541]], "relaxed_in": "r²SCAN", "starting_structure": "a calculated one, made by putting other elements into a structure from the Materials Project or the Crystallography Open Database and relaxing it with the learned potential PET-OMat"}, "values": {"conductivity_W_per_m_K": 4.1, "conductivity_by_axis_W_per_m_K": {"a": 4.3, "b": 4.3, "c": 3.8}, "isotopically_pure_conductivity_W_per_m_K": 4.2, "conductivity_in_100_nm_grains_W_per_m_K": 2.8, "conductivity_by_axis_within_one_100_nm_grain_W_per_m_K": {"a": 3.2, "b": 3.2, "c": 2.1}, "frequency_below_which_heat_is_carried_in_100_nm_grains_cm-1": {"50%": 72, "90%": 230}, "percent_of_heat_by_the_lowest_three_branches_in_100_nm_grains": 70, "lattice_thermal_diffusivity_mm2_per_s": 1.9, "isochoric_heat_capacity_MJ_per_m3_K": 2.16, "heat_carriers": {"median_free_path_nm": 37, "median_speed_km_per_s": 3.0, "median_lifetime_ps": 11, "percent_of_heat_capacity_that_carries_half_the_heat": 0.73}, "frequency_below_which_heat_is_carried_cm-1": {"50%": 56, "90%": 219}, "percent_of_heat_by_frequency_cm-1": {"0 to 25": 9, "25 to 50": 37, "50 to 75": 20, "75 to 100": 10, "100 to 125": 3, "125 to 150": 1, "150 to 175": 3, "175 to 200": 3, "200 to 225": 6, "225 to 250": 4, "over 250": 4}, "percent_of_heat_by_branch": {"1": 28, "2": 23, "3": 28, "4": 3, "5": 2, "6": 1, "7 to 18": 15}, "modes_that_carry_the_most_heat": [{"branch": 3, "at": "q = (0, 0, 1/9)", "equivalent_wavevectors": 2, "frequency_cm-1": 32, "speed_km_per_s": 5.7, "lifetime_ps": 91, "percent_of_heat": 5.7}, {"branch": 3, "at": "q = (1/15, 0, 0)", "equivalent_wavevectors": 6, "frequency_cm-1": 36, "speed_km_per_s": 5.6, "lifetime_ps": 27, "percent_of_heat": 5.1}, {"branch": 1, "at": "q = (1/15, 0, 0)", "equivalent_wavevectors": 6, "frequency_cm-1": 21, "speed_km_per_s": 3.6, "lifetime_ps": 46, "percent_of_heat": 3.5}, {"branch": 2, "at": "q = (0, 1/15, 1/9)", "equivalent_wavevectors": 6, "frequency_cm-1": 30, "speed_km_per_s": 3.6, "lifetime_ps": 51, "percent_of_heat": 3.4}, {"branch": 3, "at": "q = (1/15, 0, 1/9)", "equivalent_wavevectors": 6, "frequency_cm-1": 43, "speed_km_per_s": 5.0, "lifetime_ps": 25, "percent_of_heat": 3.1}, {"branch": 1, "at": "q = (1/15, 0, 1/9)", "equivalent_wavevectors": 6, "frequency_cm-1": 31, "speed_km_per_s": 3.8, "lifetime_ps": 33, "percent_of_heat": 2.4}, {"branch": 3, "at": "q = (0, 1/15, 1/9)", "equivalent_wavevectors": 6, "frequency_cm-1": 49, "speed_km_per_s": 5.1, "lifetime_ps": 16, "percent_of_heat": 2.1}, {"branch": 2, "at": "q = (1/15, 0, 0)", "equivalent_wavevectors": 6, "frequency_cm-1": 23, "speed_km_per_s": 3.8, "lifetime_ps": 25, "percent_of_heat": 2.1}], "heat_capacity_weighted_anharmonic_linewidth_percent_of_frequency": 2.5, "cubic_forces_at_classical_thermal_displacements_percent_of_harmonic": 19, "four_phonon_percent_of_heat_carrying_phonons_scattering": 9, "tunnelling_percent_of_conductivity": 7}, "ground_state": {"method": "r²SCAN", "program": "dft", "energy_above_hull_meV_per_atom": 0, "magnetic_order": "antiferromagnetic", "kind_of_order_is_decided_in_this_method": false}, "notes_on_the_results": {"notes": ["The conductivity would be 11% higher without four-phonon scattering, and 1% lower in the relaxation-time approximation.", "Our own correction for the longest sound waves, which phono3py's mesh samples poorly, gives 13% of the conductivity.", "The grains' walls are taken to scatter every phonon. The conductivity in grains includes 0.27 W/(m K) of tunnelling, which was calculated again with the walls' scattering added to the modes' widths. The values by axis within one grain include tunnelling.", "Tunnelling isn't calculated again for the mean values without four-phonon scattering and with one isotope of each element, but is held at 0.27 W/(m K).", "By the fitted force constants, the lowest optical mode at Γ is 134 cm⁻¹, moving the atoms mostly perpendicular to c, with 44% of its kinetic energy on P, 34% on Gd and 22% on Li (12% on Li2); and the lowest mode of the waves that double the cell, at A, is 59 cm⁻¹, moving the atoms mostly perpendicular to c, with 90% of its kinetic energy on Gd. A mode can be low because its atoms are heavy, so these shares needn't show which atom is held most loosely.", "A separate calculation of its harmonic spectrum, by frozen waves, found no imaginary mode at its own wavevectors.", "The remaining notes are on the crystal's structure and ground state.", "The magnetic order is undecided, since the lowest states are too close to rank with confidence.", "The gap depends on the order: in r²SCAN and on the same k-points, another state, with a net moment of 7.0 μB per formula unit, has a gap that is 0.32 eV narrower.", "At its size, the gap in r²SCAN is typically 20 to 40% too narrow, by our tests, and can be under half the real one."]}, "run_times": {"this_property": ["Drawing of randomly displaced supercells: 1 s on 4 vCPUs (Intel Xeon).", "r²SCAN single point, 66 runs (spin-polarised): from 11 s (48 atoms, 2×2×2 k-mesh) to 83 s (60 atoms, 24 k-points) on 16 vCPUs (Intel Xeon), summing to 31 min.", "PBEsol single point, 3 runs (12 atoms, spin-polarised): from 7 s (72 k-points) to 16 s (288 k-points) on 4 vCPUs (Intel Xeon), summing to 38 s.", "PBEsol relaxation (12 atoms, 144 k-points, spin-polarised, 7 steps): 7 s on 16 vCPUs (Intel Xeon).", "PBEsol single point with band energies (12 atoms, 225 k-points, bands at 96 k-points, spin-polarised): 8 s on 16 vCPUs (Intel Xeon).", "PBEsol single point with band energies (12 atoms, 225 k-points, bands at 27 k-points, spin-polarised): 13 s on 4 vCPUs (Intel Xeon).", "PBEsol DFPT permittivity and Born charges with their ground state (12 atoms, 144 k-points, 768-point k-mesh for the density and further k-points of its own for the field's response, spin-polarised): 2.0 min on 16 vCPUs (Intel Xeon).", "phono3py and FourPhonon, phonon Boltzmann transport with three-phonon scattering and randomly sampled four-phonon processes, after a fit of force constants to given forces (6 atoms, 2,025 three-phonon q-points): 3.5 min on 16 vCPUs (AMD EPYC).", "Together these used 10 vCPU-hours."]}}